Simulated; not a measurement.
{"formula": "NiIr3Sb12", "space_group": "R-3", "property": "Mössbauer parameters", "of": {"nucleus": "121Sb"}, "method": {"name": "r²SCAN+rVV10", "program": "dft", "known_error": "In our tests its isomer shifts missed 16 measured ones by 0.5 mm/s on average, and its quadrupole couplings missed 83 measured ones of various elements, three of them Sb's, by 10% in the median."}, "notes": ["The parameters are for atoms at rest. Velocities are for the γ ray of 37.13 keV. The coupling is eQVzz, for the ground level's tabulated quadrupole moment Q of −543 mb (Stone, IAEA, INDC(NDS)-0833, 2021). A site's number counts its element's sites in the structure's order.", "The isomer shift is against InSb, from the density at the nucleus by a straight line that is fitted to the measured shifts of 16 sites. In our tests that line put InSb itself at +0.47 mm/s, and not at zero. How well it ranks similar crystals hasn't been tested.", "Spin–orbit coupling is left out, which can move the gradients at and beside Ir and Sb. In our tests it moved some heavy elements' by next to nothing, and Bi's in Bi₂Se₃ by over half.", "Where the asymmetry is near 1, the signs and Vzz's axis say little."], "values": {"sites": {"Sb1": {"isomer_shift_mm_per_s": -0.82, "quadrupole_coupling_mm_per_s": 6.3, "Vzz_1e21_V_per_m2": -14.4, "asymmetry": 0.45, "Vzz_axis": "at 38° to its shortest bond (to Ni)"}, "Sb2": {"isomer_shift_mm_per_s": -0.04, "quadrupole_coupling_mm_per_s": 7.82, "Vzz_1e21_V_per_m2": -17.8, "asymmetry": 0.88, "Vzz_axis": "at 28° to its shortest bond (to Ir)"}}, "mean_isomer_shift_mm_per_s": -0.43}, "structure": {"cell": {"a": 13.106, "c": 8.03}, "sites": [["Ni", "3a", 0, 0, 0], ["Ir", "9e", 0.5, 0, 0], ["Sb", "18f", 0.0098, 0.1725, 0.8325], ["Sb", "18f", 0.0561, 0.6042, 0.2916]], "relaxed_in": "r²SCAN+rVV10", "starting_structure": "a calculated one, made by putting other elements into a structure from the Materials Project or the Crystallography Open Database and relaxing it with the learned potential PET-OMat"}, "ground_state": {"method": "r²SCAN+rVV10", "program": "dft", "energy_above_hull_meV_per_atom": 27, "magnetic_order": "none"}, "notes_on_the_results": {"notes": ["By Löwdin's projections, Sb1's valence shell holds 1.72 s and 3.29 p electrons, of which the p orbital along the axis of Vzz holds 1.19 electrons, and the two across it 1.05 each on average; Sb2's valence shell holds 1.68 s and 3.27 p electrons, of which the p orbital along the axis of Vzz holds 1.19 electrons, and the two across it 1.04 each on average. These counts move charge from anions to cations, so they compare only between sites with like neighbours, and to about 0.03 electron. In our tests an imbalance of under 0.2 electron followed the gradient poorly. In a few test crystals an s electron was worth about −19 mm/s of shift, and a p electron +1."]}, "run_times": {"this_property": ["r²SCAN+rVV10 single point with electric field gradients, 2 runs (16 atoms): 16 s (6×6×6 k-mesh) and 30 s (8×8×8 k-mesh) on 16 vCPUs (Intel Xeon).", "r²SCAN+rVV10 single point (16 atoms, 6×6×6 k-mesh): 28 s on 16 vCPUs (Intel Xeon).", "Together these used 20 vCPU-minutes."]}}